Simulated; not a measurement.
{"formula": "Zr3GeO", "space_group": "Cmcm", "property": "shifts of the vibrations at Γ with pressure", "method": {"name": "harmonic modes at Γ, from force constants by perturbation theory in r²SCAN, in cells with 2% less and more volume, with the shape and atoms relaxed", "program": "The DFT code, with our own scripts for the modes and their slopes", "known_error": "In our only test on a metal, Sb, the slope was nearly twice the measured one, while in 14 insulators without moments, half of 62 measured slopes, all under 10 cm⁻¹ per GPa, were met within 0.4."}, "notes": ["A Grüneisen parameter is −d ln ν/d ln V, and a slope is that times the frequency over the bulk modulus, both at zero pressure and 0 K.", "In our tests, two codes' Grüneisen parameters differed by up to 0.15 for lines above 170 cm⁻¹, and mostly by up to 0.4 for those from 90 to 150, and none under 90 was compared. For a line near 90 cm⁻¹ that pressure softens fast, they were −5.9 and −4.4.", "In our tests on 20 non-magnetic metals in r²SCAN, 1.5 times the k-points along each axis changed the highest line's Grüneisen parameter by 3% or less in 18, and by 10 and 14% in the other two.", "The k-points can move a metal's low modes far: in our tests a denser mesh raised one by half in one metal, and made a large imaginary one real in another."], "caution": "Some of these results are doubtful; see the notes after them.", "values": {"highest_mode_slope_cm-1_per_GPa": 6.0, "highest_mode_gruneisen_parameter": 2.14, "least_gruneisen_parameter_of_modes_from_50_cm-1": 0.9, "modes": [{"frequency_cm-1": 109, "symmetry": "B1g", "allowed_in": "Raman", "gruneisen_parameter": 2.0, "slope_cm-1_per_GPa": 1.4, "kinetic_energy_and_motion": "Zr 73%, Ge 27%"}, {"frequency_cm-1": 122, "symmetry": "B1u", "allowed_in": "infrared", "gruneisen_parameter": 0.9, "slope_cm-1_per_GPa": 0.7, "kinetic_energy_and_motion": "Zr 89%"}, {"frequency_cm-1": 125, "symmetry": "Ag", "allowed_in": "Raman", "gruneisen_parameter": 1.2, "slope_cm-1_per_GPa": 0.9, "kinetic_energy_and_motion": "Zr 53%, Ge 47%"}, {"frequency_cm-1": 145, "symmetry": "Au", "allowed_in": "neither Raman nor infrared", "gruneisen_parameter": 1.4, "slope_cm-1_per_GPa": 1.2, "kinetic_energy_and_motion": "Zr 97%"}, {"frequency_cm-1": 153, "symmetry": "B3g", "allowed_in": "Raman", "gruneisen_parameter": 2.1, "slope_cm-1_per_GPa": 2.1, "kinetic_energy_and_motion": "Zr 80%, Ge 20%"}, {"frequency_cm-1": 160, "symmetry": "B2g", "allowed_in": "Raman", "gruneisen_parameter": 2.2, "slope_cm-1_per_GPa": 2.2, "kinetic_energy_and_motion": "Zr 100%"}, {"frequency_cm-1": 167, "symmetry": "Ag", "allowed_in": "Raman", "gruneisen_parameter": 1.3, "slope_cm-1_per_GPa": 1.4, "kinetic_energy_and_motion": "Zr 91%"}, {"frequency_cm-1": 172, "symmetry": "B1u", "allowed_in": "infrared", "gruneisen_parameter": 1.05, "slope_cm-1_per_GPa": 1.1, "kinetic_energy_and_motion": "Zr 75%, Ge 16%"}, {"frequency_cm-1": 174, "symmetry": "B2u", "allowed_in": "infrared", "gruneisen_parameter": 1.14, "slope_cm-1_per_GPa": 1.3, "kinetic_energy_and_motion": "Zr 75%, Ge 24%"}, {"frequency_cm-1": 178, "symmetry": "B1g", "allowed_in": "Raman", "gruneisen_parameter": 1.54, "slope_cm-1_per_GPa": 1.8, "kinetic_energy_and_motion": "Zr 92%"}, {"frequency_cm-1": 180, "symmetry": "B2u", "allowed_in": "infrared", "gruneisen_parameter": 1.67, "slope_cm-1_per_GPa": 1.9, "kinetic_energy_and_motion": "Zr 97%"}, {"frequency_cm-1": 190, "symmetry": "B3g", "allowed_in": "Raman", "gruneisen_parameter": 1.28, "slope_cm-1_per_GPa": 1.5, "kinetic_energy_and_motion": "Zr 95%"}, {"frequency_cm-1": 193, "symmetry": "B3u", "allowed_in": "infrared", "gruneisen_parameter": 1.95, "slope_cm-1_per_GPa": 2.4, "kinetic_energy_and_motion": "Zr 100%"}, {"frequency_cm-1": 203, "symmetry": "B3g", "allowed_in": "Raman", "gruneisen_parameter": 1.77, "slope_cm-1_per_GPa": 2.3, "kinetic_energy_and_motion": "Ge 68%, Zr 32%"}, {"frequency_cm-1": 213, "symmetry": "Ag", "allowed_in": "Raman", "gruneisen_parameter": 1.9, "slope_cm-1_per_GPa": 2.6, "kinetic_energy_and_motion": "Zr 99%"}, {"frequency_cm-1": 225, "symmetry": "B3u", "allowed_in": "infrared", "gruneisen_parameter": 1.39, "slope_cm-1_per_GPa": 2.0, "kinetic_energy_and_motion": "Ge 80%, Zr 18%"}, {"frequency_cm-1": 226, "symmetry": "B2u", "allowed_in": "infrared", "gruneisen_parameter": 1.55, "slope_cm-1_per_GPa": 2.2, "kinetic_energy_and_motion": "Ge 53%, Zr 46%"}, {"frequency_cm-1": 229, "symmetry": "B1g", "allowed_in": "Raman", "gruneisen_parameter": 1.48, "slope_cm-1_per_GPa": 2.2, "kinetic_energy_and_motion": "Ge 65%, Zr 35%"}, {"frequency_cm-1": 240, "symmetry": "B3g", "allowed_in": "Raman", "gruneisen_parameter": 1.65, "slope_cm-1_per_GPa": 2.5, "kinetic_energy_and_motion": "Zr 93%"}, {"frequency_cm-1": 243, "symmetry": "B1u", "allowed_in": "infrared", "gruneisen_parameter": 1.67, "slope_cm-1_per_GPa": 2.6, "kinetic_energy_and_motion": "Ge 58%, Zr 42%"}, {"frequency_cm-1": 249, "symmetry": "Ag", "allowed_in": "Raman", "gruneisen_parameter": 1.55, "slope_cm-1_per_GPa": 2.5, "kinetic_energy_and_motion": "Zr 57%, Ge 43%"}, {"frequency_cm-1": 316, "symmetry": "Au", "allowed_in": "neither Raman nor infrared", "gruneisen_parameter": 3.28, "slope_cm-1_per_GPa": 6.6, "kinetic_energy_and_motion": "O 97%; stretches Zr–O"}, {"frequency_cm-1": 331, "symmetry": "B3u", "allowed_in": "infrared", "gruneisen_parameter": 2.88, "slope_cm-1_per_GPa": 6.1, "kinetic_energy_and_motion": "O 93%; stretches Zr–O"}, {"frequency_cm-1": 368, "symmetry": "B1u", "allowed_in": "infrared", "gruneisen_parameter": 2.09, "slope_cm-1_per_GPa": 4.9, "kinetic_energy_and_motion": "O 93%; stretches Zr–O"}, {"frequency_cm-1": 379, "symmetry": "B2u", "allowed_in": "infrared", "gruneisen_parameter": 1.97, "slope_cm-1_per_GPa": 4.8, "kinetic_energy_and_motion": "O 96%; stretches Zr–O"}, {"frequency_cm-1": 423, "symmetry": "B1u", "allowed_in": "infrared", "gruneisen_parameter": 2.35, "slope_cm-1_per_GPa": 6.3, "kinetic_energy_and_motion": "O 88%; stretches Zr–O"}, {"frequency_cm-1": 438, "symmetry": "B2u", "allowed_in": "infrared", "gruneisen_parameter": 2.14, "slope_cm-1_per_GPa": 6.0, "kinetic_energy_and_motion": "O 97%; stretches Zr–O"}], "bulk_modulus_GPa": 157, "percent_change_of_axes_for_1_percent_of_volume": {"a": 0.31, "b": 0.44, "c": 0.24}}, "structure": {"cell": {"a": 3.544, "b": 11.077, "c": 8.553}, "sites": [["Zr", "4c", 0, 0.0577, 0.25], ["Zr", "8f", 0, 0.3637, 0.0536], ["Ge", "4c", 0, 0.7462, 0.25], ["O", "4a", 0, 0, 0]], "relaxed_in": "r²SCAN", "starting_structure": "a calculated one from the Open Quantum Materials Database"}, "ground_state": {"method": "r²SCAN", "program": "dft", "energy_above_hull_meV_per_atom": 27, "magnetic_order": "none"}, "notes_on_the_results": {"notes": ["If it's really a metal, free electrons largely hide the infrared lines.", "A separate calculation of its harmonic spectrum, by frozen waves, found no imaginary mode at its own wavevectors."]}, "run_times": {"this_property": ["r²SCAN relaxation in a fixed cell, 8 runs (10 atoms, 576 k-points): from 17 s to 33 s (both of those: 3 steps) on 16 vCPUs (Intel Xeon), summing to 3.4 min.", "r²SCAN DFPT Γ-point phonons with their ground state, 3 runs (10 atoms, 576 k-points): 17 to 20 min each on 16 vCPUs (Intel Xeon), summing to 55 min.", "Together these used 15 vCPU-hours."]}}